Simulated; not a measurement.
{"formula": "TlAsF6", "space_group": "R-3", "property": "effective masses", "method": {"name": "r²SCAN without spin–orbit coupling or phonons, as the bare bands' conductivity masses, averaged over each edge's carriers at 300 K", "program": "The DFT code and BoltzTraP2 26.3.1", "known_error": "We have no test on bands as narrow as its holes', whose masses depend strongly on the functional, and whose real carriers often hop as small polarons, while in our tests the electrons' masses of 12 semiconductors were 8% off HSE06's."}, "notes": ["A carrier's mass is the harmonic mean over directions.", "The distance to the next band is the least at one k-point, among the states within 0.1 eV of the edge.", "Spin–orbit coupling on its heavy atoms can change the masses markedly.", "Coordinates of k are in the reciprocal axes of the conventional cell.", "The remaining notes are on the crystal's structure and ground state.", "Without spin–orbit coupling, the gap in r²SCAN of a halide of Tl or Pb is typically about 10% too narrow.", "With spin–orbit coupling a gap in r²SCAN is usually too narrow, so it needn't be nearer the real one than the gap without."], "structure": {"cell": {"a": 7.471, "c": 7.524}, "sites": [["Tl", "3a", 0, 0, 0], ["As", "3b", 0, 0, 0.5], ["F", "18f", 0.0585, 0.2118, 0.635]], "relaxed_in": "r²SCAN", "starting_structure": "a calculated one from the Materials Project"}, "values": {"electron_mass_mₑ": 0.94, "electron_masses_by_direction_mₑ": {"in the ab plane": 0.81, "along c": 1.4}, "electron_density_of_states_mass_mₑ": 2.0, "effective_density_of_conduction_states_at_300_K_per_cm3": 7e+19, "conduction_bottom_at": "zone-boundary point k = (0.5, 0, 0.5)", "distance_to_the_next_conduction_band_eV": 2.25, "hole_mass_mₑ": 4.0, "hole_masses_by_direction_mₑ": {"in the ab plane": 4.7, "along c": 3.0}, "hole_density_of_states_mass_mₑ": 13, "effective_density_of_valence_states_at_300_K_per_cm3": 1.2e+21, "valence_top_at": "near k = (0.72, −0.5, 0.49)", "distance_to_the_next_valence_band_eV": 1.19}, "ground_state": {"method": "r²SCAN", "program": "dft", "energy_above_hull_meV_per_atom": 0, "magnetic_order": "none"}, "run_times": {"this_property": ["r²SCAN single point with band energies, 2 runs (8 atoms, 81 k-points): 5 s (bands at 1 k-point) and 8 s (bands at 96 k-points) on 4 vCPUs (AMD EPYC).", "r²SCAN single point with band energies, 4 runs (8 atoms, 81 k-points): from 6 s (bands at 265 k-points) to 13 s (bands at 294 k-points) on 16 vCPUs (AMD EPYC), summing to 36 s.", "BoltzTraP2, band interpolation and Boltzmann transport (8 atoms, 2 bands, 615 irreducible k-points): 6 s on 4 vCPUs (Intel Xeon).", "Together these used 11 vCPU-minutes."]}}